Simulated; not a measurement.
{"formula": "LaNpO4(OH)2", "space_group": "P-1", "property": "refractive index and optical absorption", "method": {"name": "r²SCAN with spin–orbit coupling, by independent particles, with the shift that would give HSE06's gap without the coupling, and without excitons, local fields or phonons", "program": "dft", "known_error": "In our tests it missed 15 measured gaps of compounds of Tl, Pb or Bi by 0.4 eV on average, mostly too low, and eight refractive indices were 4% too high."}, "notes": ["Each transition is smeared by 0.1 eV, which limits how well an onset is placed.", "The remaining notes are on the crystal's structure and ground state.", "Where empty 5f levels set the gap, that in r²SCAN can be far narrower than a hybrid functional's, and we haven't tested it against measurement.", "With spin–orbit coupling a gap in r²SCAN is usually too narrow, so it needn't be nearer the real one than the gap without."], "values": {"refractive_index_at_long_wavelengths": 1.96, "electronic_permittivity": 3.84, "refractive_index_at_589_nm": 2.02, "refractive_index_at_589_nm_by_polarisation": {"at 60° from c": 1.83, "at 26° from a": 2.09, "at 53° from c": 2.12}, "birefringence_at_long_wavelengths": 0.258, "birefringence_at_589_nm": 0.283, "abbe_number": 20, "onset_of_direct_absorption_at_1_per_μm_eV": 3.13, "onset_above_band_gap_eV": 0.11, "onset_of_direct_absorption_at_10_per_μm_eV": 4.38, "direct_absorption_at_589_nm_per_μm": 0, "efficiency_of_an_ideal_solar_cell_0.5_μm_thick_by_direct_absorption_percent": 2.9}, "structure": {"cell": {"a": 5.153, "b": 5.29, "c": 6.168, "alpha": 64.35, "beta": 68.65, "gamma": 63.91}, "sites": [["La", "1a", 0, 0, 0], ["Np", "1h", 0.5, 0.5, 0.5], ["O", "2i", 0.0779, 0.739, 0.7343], ["O", "2i", 0.2811, 0.5484, 0.2866], ["O", "2i", 0.4304, 0.1372, 0.7164], ["H", "2i", 0.0978, 0.2531, 0.2964]], "relaxed_in": "r²SCAN", "starting_structure": "a calculated one from the Alexandria database"}, "ground_state": {"method": "r²SCAN", "program": "dft", "energy_above_hull_meV_per_atom": 50, "magnetic_order": "none"}, "notes_on_the_results": {"notes": ["Every transition is moved up by 1.81 eV, which without the coupling would make the least direct gap 3.30 eV, as in HSE06. The coupling narrows r²SCAN's least direct gap by 0.19 eV, to 1.29 eV, which the shift makes 3.10 eV. It narrows r²SCAN's band gap by 0.23 eV, and the same change turns the 3.25 eV in HSE06 into 3.02 eV.", "Some polarisation reaches 1 per μm at 3.10 eV, and at 3.28 eV all of them do, a spread of 0.17 eV. The first polarisation lies nearly perpendicular to the ac plane and the last at 32° from c, 89° apart.", "Up to 10 eV, the mean ε₂, smoothed by 0.1 eV, has peaks of 0.73 at 3.9 eV, 2.7 at 4.8 eV, 3.9 at 7.9 eV and 4.3 at 8.8 eV.", "Sunlight (AM1.5G) offers 1.7 mA/cm² above the band gap of 3.02 eV, of which a film 500 nm thick on a mirror, with no reflection at its front, absorbs 1.2 by direct transitions. With only the radiative loss of a perfect absorber with that gap, a film's efficiency would be 2.9%. That is as uncertain as the absorption near the edge.", "Without the coupling, by the same functional and shift, absorption would reach 1 per μm at 3.50 eV, which is 0.25 eV above its band gap of 3.25 eV; the spread between polarisations would be 0.72 eV; the index at 589 nm would be 2.02; the Abbe number would be 23.2; a film's efficiency would be 1.2%.", "With an empty 5f shell, the real absorption can begin far under HSE06's gap. UO₃'s begins about 1 eV under it (Wei et al., Chem. Sci. 16, 6744, 2025), and uranyl salts absorb from 2.5 eV (Skrodzki et al., Sci. Rep. 8, 11629, 2018), though our HSE06 gives UO₂F₂ a gap of 5.0 eV. The shift exceeds the unshifted direct gap with the coupling, so the strength of the absorption near the edge is uncertain. r²SCAN misplaces the f levels of La and Np, so the transitions from or to them are unreliable."]}, "run_times": {"this_property": ["r²SCAN single point (10 atoms, 80 k-points): 17 s on 4 vCPUs (Intel Xeon).", "HSE06 single point with band energies (10 atoms, 150 k-points, bands at 8 k-points): 2.7 min on 16 vCPUs (Intel Xeon).", "r²SCAN+SOC single point with band energies (10 atoms, 80 k-points, with a search for the band edges over many further k-points): 2.8 min on 16 vCPUs (Intel Xeon).", "r²SCAN+SOC single point with independent-particle optics (10 atoms, 100 k-points, 2,700-point k-mesh for the optics, 108 empty bands): 27 min on 32 vCPUs (Intel Xeon).", "r²SCAN single point with independent-particle optics (10 atoms, 100 k-points, 2,700-point k-mesh for the optics, 54 empty bands): 2.8 min on 16 vCPUs (Intel Xeon).", "r²SCAN single point with independent-particle optics (10 atoms, 144 k-points, 54 empty bands, k·p interpolation between the k-points): 7.6 min on 4 vCPUs (Intel Xeon).", "Together these used 17 vCPU-hours."]}}